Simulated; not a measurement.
{"formula": "C13H24OS2", "space_group": "P2_1", "property": "band gap under pressure", "method": {"name": "r²SCAN+rVV10, from cells of slightly less and more volume with the shape and atoms relaxed, at 0 K", "program": "dft", "known_error": "In our tests of r²SCAN on nine mostly stiff crystals without moments, the gap's dE/d ln V was on average 1.0 eV from the measured one and its dE/dP 7 meV per GPa, though a soft crystal's error per GPa can be many times that."}, "notes": ["Its molecules, chains or layers are only weakly bound to one another, so the modulus, and any slope per GPa, is rough.", "The remaining notes are on the crystal's structure and ground state.", "In a crystal of molecules, the gap in r²SCAN+rVV10 was typically 35 to 45% narrower than by G₀W₀ in our tests."], "caution": "Some of these results are doubtful; see the notes after them.", "structure": {"cell": {"a": 7.872, "b": 6.598, "c": 12.738, "beta": 97.78}, "sites": [["C", "2a", 0.0534, 0, 0.3018], ["C", "2a", 0.0745, 0.8481, 0.3933], ["C", "2a", 0.1163, 0.6124, 0.6977], ["C", "2a", 0.1914, 0.4876, 0.0288], ["C", "2a", 0.2148, 0.1357, 0.3086], ["C", "2a", 0.2181, 0.3007, 0.3934], ["C", "2a", 0.2216, 0.3214, 0.951], ["C", "2a", 0.2612, 0.2281, 0.2043], ["C", "2a", 0.3386, 0.1527, 0.9991], ["C", "2a", 0.3912, 0.4067, 0.4136], ["C", "2a", 0.3818, 0.095, 0.6701], ["C", "2a", 0.4362, 0.3308, 0.2274], ["C", "2a", 0.4421, 0.496, 0.312], ["H", "2a", 0.0312, 0.2394, 0.6158], ["H", "2a", 0.0454, 0.9124, 0.2282], ["H", "2a", 0.0732, 0.9249, 0.4693], ["H", "2a", 0.1192, 0.6903, 0.6222], ["H", "2a", 0.0983, 0.2583, 0.9162], ["H", "2a", 0.1412, 0.7238, 0.7612], ["H", "2a", 0.0996, 0.5978, 0.9903], ["H", "2a", 0.118, 0.4126, 0.3687], ["H", "2a", 0.1944, 0.7638, 0.3968], ["H", "2a", 0.1869, 0.2322, 0.4664], ["H", "2a", 0.2221, 0.5038, 0.7069], ["H", "2a", 0.2826, 0.3872, 0.8866], ["H", "2a", 0.3077, 0.571, 0.0587], ["H", "2a", 0.324, 0.0344, 0.3332], ["H", "2a", 0.2844, 0.9876, 0.635], ["H", "2a", 0.3475, 0.0326, 0.9409], ["H", "2a", 0.3487, 0.6124, 0.2818], ["H", "2a", 0.3449, 0.1507, 0.7446], ["H", "2a", 0.3887, 0.5252, 0.4737], ["H", "2a", 0.382, 0.2247, 0.6168], ["H", "2a", 0.4687, 0.2054, 0.026], ["H", "2a", 0.4745, 0.3973, 0.1559], ["H", "2a", 0.4901, 0.2978, 0.4462], ["H", "2a", 0.4699, 0.7121, 0.7465], ["O", "2a", 0.4194, 0.8835, 0.1495], ["S", "2a", 0.0925, 0.3946, 0.1401], ["S", "2a", 0.2684, 0.0144, 0.109]], "relaxed_in": "r²SCAN+rVV10", "starting_structure": "a measured one from the Crystallography Open Database"}, "values": {"gap_slope_with_pressure_meV_per_GPa": 16.6, "gap_slope_with_log_volume_eV": -0.19, "least_direct_gap_slope_with_log_volume_eV": -0.18, "hydrostatic_bulk_modulus_GPa": 11.3}, "ground_state": {"method": "r²SCAN+rVV10", "program": "dft", "energy_above_hull_meV_per_atom": 85, "band_gap_eV": 4.69, "magnetic_order": "none"}, "notes_on_the_results": {"notes": ["With 2% less and more volume (steps of 0.02 in ln V), and the shape and atoms relaxed, the pressure changes by +0.25 and −0.20 GPa, which is a bulk modulus of 11.3 GPa. Each 1% of volume changes a by 0.48%, b by 0.27% and c by 0.24%, and the angles too.", "The r²SCAN+rVV10 gap changes by +4 meV when squeezed and by −4 meV when stretched, so dE/d ln V is −0.19 eV and dE/dP is 16.6 meV per GPa.", "The least direct gap changes by +4 meV when squeezed and by −4 meV when stretched, so its dE/d ln V is −0.18 eV and its dE/dP is 15.6 meV per GPa.", "A slope of under 1 eV in the volume is within the method's error, so even its sign is unsure.", "The remaining notes are on the crystal's structure and ground state.", "Its volume ends 5% smaller than in the measured structure from which it began. The calculation leaves out thermal and zero-point expansion."]}, "run_times": {"this_property": ["r²SCAN+rVV10 relaxation in a fixed cell, 9 runs (80 atoms, 60 k-points): from 74 s (1 step) to 2.7 min (7 steps) on 16 vCPUs, summing to 16 min.", "r²SCAN+rVV10 single point with band energies, 3 runs (80 atoms, 18 k-points): from 24 s (bands at 30 k-points) to 46 s (bands at 42 k-points) on 16 vCPUs (Intel Xeon), summing to 1.9 min.", "Together these used 4.8 vCPU-hours."]}}